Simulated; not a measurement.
{"formula": "Tl2MnGaO6", "space_group": "P1", "property": "band gap", "method": {"name": "HSE06, without phonons or spin–orbit coupling, but for the values that name the coupling", "program": "dft", "known_error": "In our tests on 44 magnetic insulators of 3d metals, HSE06 missed the measured gap, mostly an edge of absorption, by 0.7 eV on average, and was usually too wide."}, "notes": ["Whether the gap is direct is judged in the zone of the magnetic cell, which is twice as large as the crystal's primitive cell and folds its bands.", "HSE06 can hold up moments and open a false gap in a compound that is really a metal, as many with one d electron or a mixed valence are.", "That is with the moments along c, and is only an estimate, since a magnet's band edges may be other states in the two methods.", "The remaining notes are on the crystal's structure and ground state.", "r²SCAN can choose the wrong magnetic order, or give one to a crystal that really has none."], "caution": "The crystal's structure or ground state is in some doubt; see the notes after the results.", "structure": {"cell": {"a": 5.303, "b": 5.408, "c": 5.429, "alpha": 61.45, "beta": 89.96, "gamma": 61.94}, "sites": [["Tl", "1a", 0, 0, 0], ["Tl", "1a", 0.4863, 0.0083, 0.4965], ["Mn", "1a", 0.2609, 0.4733, 0.8061], ["Ga", "1a", 0.7596, 0.4702, 0.3046], ["O", "1a", 0.039, 0.34, 0.0819], ["O", "1a", 0.1236, 0.3382, 0.5933], ["O", "1a", 0.4094, 0.5588, 0.0663], ["O", "1a", 0.5097, 0.5646, 0.5725], ["O", "1a", 0.6406, 0.9304, 0.1038], ["O", "1a", 0.8892, 0.9979, 0.5725]], "relaxed_in": "r²SCAN", "starting_structure": "a calculated one from the Alexandria database"}, "values": {"band_gap_eV": 1.25, "gap_type": "direct", "least_direct_gap_eV": 1.25, "band_gap_with_spin_orbit_eV": 1.25}, "ground_state": {"method": "r²SCAN", "program": "dft", "energy_above_hull_meV_per_atom": 98, "band_gap_eV": 0.06, "band_gap_with_spin_orbit_eV": 0.06, "magnetic_order": "antiferromagnetic", "kind_of_order_is_decided_in_this_method": false}, "notes_on_the_results": {"notes": ["Spin–orbit coupling doesn't change the gap in r²SCAN on this structure, and so is taken not to change HSE06's.", "The coupling changes the ground state's gap by at most a third, and on average narrows its direct gaps by under a third of the least one, so the bands are taken not to be inverted by it.", "The remaining notes are on the crystal's structure and ground state.", "The magnetic order is undecided, since the lowest states are too close to rank with confidence."]}, "run_times": {"this_property": ["HSE06 single point with band energies (20 atoms, 32 k-points, bands at 3 k-points, spin-polarised): 73 s on 16 vCPUs (Intel Xeon)."]}}